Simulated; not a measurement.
{"material": "β-Al₁.₅In₀.₅O₃/β-AlGaO₃ on β-Ga₂O₃(−201)", "family": "junctions of β-Ga₂O₃'s alloys", "design": {"substrate": "beta-Ga2O3", "face": "-201", "first": "beta-Al1.5In0.5O3", "second": "beta-AlGaO3"}, "junction": "β-Al₁.₅In₀.₅O₃/β-AlGaO₃ on β-Ga₂O₃(−201)", "structure": "β-gallia", "substrate": "β-Ga₂O₃", "face": "(−201)", "method": {"program": "dft", "version": "0.2.0 for most permittivities and relaxations of superlattices", "settings": "PAW at 520 eV. Each layer is relaxed in r²SCAN as a strained bulk crystal. Its band edges are those of a dielectric-dependent hybrid, which is PBE0 with its share of exact exchange set once to the inverse of the layer's electronic permittivity in r²SCAN. r²SCAN adds the shifts from a finer k-mesh and from spin–orbit coupling. The potentials at the atoms of an r²SCAN superlattice line up the two layers, whose middles are held while the interfaces relax, and the barriers are the mean of its two interfaces'."}, "check_against_measurements": {"summary": "The barrier for electrons was compared with 10 measured junctions of β-(Al,Ga)₂O₃ on β-Ga₂O₃ (Bhuiyan et al., 2020, 2021 and 2023; Wakabayashi et al., 2018), each a valence offset from photoemission plus measured gaps, with up to 52% Al, which was rounded to eighths. Its mean error was 0.07 eV in a value and 0.12 eV in a change between two junctions, but nine of the ten come from one laboratory and are uncertain by 0.15 to 0.2 eV, and four are on (100), which isn't offered here since its calculated value depends by up to 0.2 eV on where the alloy's cell is cut. The barrier for holes, on which the type of alignment rests, failed its check, and the face's effect, alloys with In or more Al, other substrates and the gaps are unchecked.", "properties": {"barrier for electrons": {"bar": "met", "least_change_taken_as_resolved": "0.2 eV"}}, "failed": {"barrier for holes": "an error in a change of 0.133 eV, against a bar of 0.06 and 0.125 for predicting no change"}}, "warnings": "An alloy is one small ordered cell, the interfaces are undoped, and the atoms don't vibrate. Whether a layer could be grown, or would relax its strain, separate or take another structure, is untested.", "definitions": "The barrier for electrons is the second layer's conduction edge less the first's, and that for holes is the first's valence edge less the second's. Of the four methods, the last is the result, and the only one that the check against measurements speaks of. The substrate only sets the lattice in the plane. Strain is positive under tension, against a lattice that in an alloy is interpolated linearly between calculated ones.", "barriers_from_the_first_layer_into_the_second_eV": {"r²SCAN": {"electrons": -0.218, "holes": 0.249}, "HSE06": {"electrons": -0.144, "holes": 0.237}, "dielectric-dependent hybrid": {"electrons": -0.182, "holes": 0.13}, "that hybrid with spin–orbit coupling": {"electrons": -0.182, "holes": 0.129}}, "calculated_alignment": "staggered (type II)", "layers": [{"material": "β-Al₁.₅In₀.₅O₃", "is_an_ordered_model_of_an_alloy": true, "strains_along_the_cell_vectors_in_the_plane_percent": [-0.7, 0.13], "principal_strains_in_the_plane_percent": [-0.7, 0.13], "strain_along_the_growth_percent": 0.64, "mean_bonds_A": {"In–O": 2.135, "Al–O": 1.966, "Al–O in tetrahedra": 1.773}, "electronic_permittivity_r2scan": 3.22, "share_of_exact_exchange": 0.311, "orbitals_of_the_edges_r2scan": {"valence": {"O 2p": 0.969, "Al 3p": 0.02}, "conduction": {"O 2s": 0.283, "O 2p": 0.094, "In 5s": 0.316, "In 5p": 0.022, "Al 3s": 0.277, "Al 3p": 0.008}}, "gap_eV": {"r²SCAN": 3.689, "HSE06": 4.748, "dielectric-dependent hybrid": 6.105, "that hybrid with spin–orbit coupling": 6.107}, "structure_before_relaxing_A": {"symbols": ["O", "O", "O", "O", "O", "O", "O", "O", "O", "O", "O", "O", "In", "Al", "In", "Al", "Al", "Al", "Al", "Al"], "cell": [[14.736743, 0.0, 0.0], [0.0, 3.039, 0.0], [3.419624, 0.0, 4.662337]], "positions": [[3.291515, 0.0, 1.011727], [10.659887, 1.5195, 1.011727], [13.057498, 0.0, 1.025714], [5.689126, 1.5195, 1.025714], [8.215625, 0.0, 1.235519], [15.583997, 1.5195, 1.235519], [9.940742, 0.0, 3.426818], [2.57237, 1.5195, 3.426818], [5.098869, 0.0, 3.636623], [12.467241, 1.5195, 3.636623], [14.864852, 0.0, 3.65061], [7.496481, 1.5195, 3.65061], [5.031011, 0.0, 0.027974], [12.399382, 1.5195, 0.027974], [13.125357, 0.0, 4.634363], [5.756985, 1.5195, 4.634363], [14.726992, 0.0, 1.795], [7.35862, 1.5195, 1.795], [3.429376, 0.0, 2.867337], [10.797747, 1.5195, 2.867337]]}, "structure_after_relaxing_A": {"symbols": ["O", "O", "O", "O", "O", "O", "O", "O", "O", "O", "O", "O", "In", "Al", "In", "Al", "Al", "Al", "Al", "Al"], "cell": [[14.736743, 0.0, 0.0], [0.0, 3.039, 0.0], [3.430259, 0.0, 4.684095]], "positions": [[3.108828, -0.0, 1.102677], [10.919621, 1.5195, 1.043798], [13.232139, 0.0, 0.911394], [5.725048, 1.5195, 1.155835], [8.078331, -0.0, 1.393071], [15.531654, 1.5195, 1.266395], [10.088671, 0.0, 3.291024], [2.635349, 1.5195, 3.4177], [4.934863, -0.0, 3.772701], [12.441954, 1.5195, 3.52826], [15.058174, 0.0, 3.581418], [7.247382, 1.5195, 3.640297], [4.973651, -0.0, -0.023562], [12.570329, 1.5195, -0.033786], [13.193351, 0.0, 4.707657], [5.596673, 1.5195, 4.717881], [14.787523, 0.0, 1.78316], [7.28873, 1.5195, 1.870573], [3.379479, -0.0, 2.900934], [10.878273, 1.5195, 2.813522]]}}, {"material": "β-AlGaO₃", "is_an_ordered_model_of_an_alloy": true, "strains_along_the_cell_vectors_in_the_plane_percent": [1.9, 2.19], "principal_strains_in_the_plane_percent": [1.9, 2.19], "strain_along_the_growth_percent": -1.43, "mean_bonds_A": {"Al–O": 1.955, "Ga–O in tetrahedra": 1.854}, "electronic_permittivity_r2scan": 3.38, "share_of_exact_exchange": 0.296, "orbitals_of_the_edges_r2scan": {"valence": {"O 2p": 0.984, "Ga 3d": 0.009}, "conduction": {"O 2s": 0.307, "O 2p": 0.055, "Al 3s": 0.213, "Ga 4s": 0.422}}, "gap_eV": {"r²SCAN": 3.721, "HSE06": 4.841, "dielectric-dependent hybrid": 6.053, "that hybrid with spin–orbit coupling": 6.054}, "structure_before_relaxing_A": {"symbols": ["O", "O", "O", "O", "O", "O", "O", "O", "O", "O", "O", "O", "Al", "Al", "Al", "Al", "Ga", "Ga", "Ga", "Ga"], "cell": [[14.736743, 0.0, 0.0], [0.0, 3.039, 0.0], [3.330335, 0.0, 4.558076]], "positions": [[3.272139, 0.0, 0.989102], [10.640511, 1.5195, 0.989102], [13.037854, 0.0, 1.002777], [5.669483, 1.5195, 1.002777], [8.191964, 0.0, 1.20789], [15.560335, 1.5195, 1.20789], [9.875115, 0.0, 3.350186], [2.506743, 1.5195, 3.350186], [5.029224, 0.0, 3.555299], [12.397596, 1.5195, 3.555299], [14.794939, 0.0, 3.568973], [7.426567, 1.5195, 3.568973], [5.030475, 0.0, 0.027348], [12.398847, 1.5195, 0.027348], [13.036604, 0.0, 4.530727], [5.668232, 1.5195, 4.530727], [14.692616, 0.0, 1.754859], [7.324244, 1.5195, 1.754859], [3.374463, 0.0, 2.803217], [10.742835, 1.5195, 2.803217]]}, "structure_after_relaxing_A": {"symbols": ["O", "O", "O", "O", "O", "O", "O", "O", "O", "O", "O", "O", "Al", "Al", "Al", "Al", "Ga", "Ga", "Ga", "Ga"], "cell": [[14.736743, 0.0, 0.0], [0.0, 3.039, 0.0], [3.449676, 0.0, 4.547527]], "positions": [[3.325463, -0.0, 0.968839], [10.693835, 1.5195, 0.968839], [13.058429, -0.0, 0.946653], [5.690057, 1.5195, 0.946653], [8.270512, -0.0, 1.162664], [15.638884, 1.5195, 1.162664], [9.915907, -0.0, 3.384862], [2.547535, 1.5195, 3.384862], [5.12799, -0.0, 3.600874], [12.496362, 1.5195, 3.600874], [14.860956, -0.0, 3.578687], [7.492584, 1.5195, 3.578687], [5.008453, -0.0, 0.016292], [12.376825, 1.5195, 0.016292], [13.177966, -0.0, 4.531235], [5.809594, 1.5195, 4.531235], [14.737211, -0.0, 1.708095], [7.368839, 1.5195, 1.708095], [3.449208, -0.0, 2.839431], [10.81758, 1.5195, 2.839431]]}}], "superlattice": {"thicknesses_A": {"β-Al₁.₅In₀.₅O₃": 14.1, "β-AlGaO₃": 13.6}, "atoms_held": [1, 4, 7, 10, 13, 16, 19, 22, 25, 28, 31, 34, 37, 40, 43, 46, 49, 52, 55, 58, 61, 64, 67, 70, 73, 76, 79, 82, 85, 88, 91, 94, 97, 100, 103, 106, 109, 112, 115, 118], "structure_before_relaxing_A": {"symbols": ["O", "O", "O", "O", "O", "O", "O", "O", "O", "O", "O", "O", "O", "O", "O", "O", "O", "O", "O", "O", "O", "O", "O", "O", "O", "O", "O", "O", "O", "O", "O", "O", "O", "O", "O", "O", "In", "In", "In", "Al", "Al", "Al", "In", "In", "In", "Al", "Al", "Al", "Al", "Al", "Al", "Al", "Al", "Al", "Al", "Al", "Al", "Al", "Al", "Al", "O", "O", "O", "O", "O", "O", "O", "O", "O", "O", "O", "O", "O", "O", "O", "O", "O", "O", "O", "O", "O", "O", "O", "O", "O", "O", "O", "O", "O", "O", "O", "O", "O", "O", "O", "O", "Al", "Al", "Al", "Al", "Al", "Al", "Al", "Al", "Al", "Al", "Al", "Al", "Ga", "Ga", "Ga", "Ga", "Ga", "Ga", "Ga", "Ga", "Ga", "Ga", "Ga", "Ga"], "cell": [[14.736743, 0.0, 0.0], [0.0, 3.039, 0.0], [5.903062, 0.0, 27.694866]], "positions": [[3.108828, 0.0, 1.102677], [6.539087, 0.0, 5.786772], [9.969346, 0.0, 10.470867], [10.919621, 1.5195, 1.043798], [14.34988, 1.5195, 5.727893], [3.043396, 1.5195, 10.411988], [13.232139, 0.0, 0.911394], [1.925655, 0.0, 5.595489], [5.355914, 0.0, 10.279584], [5.725048, 1.5195, 1.155835], [9.155307, 1.5195, 5.83993], [12.585566, 1.5195, 10.524025], [8.078331, 0.0, 1.393071], [11.50859, 0.0, 6.077166], [14.938849, 0.0, 10.761261], [0.794911, 1.5195, 1.266395], [4.22517, 1.5195, 5.95049], [7.655429, 1.5195, 10.634585], [10.088671, 0.0, 3.291024], [13.51893, 0.0, 7.975119], [16.949189, 0.0, 12.659214], [2.635349, 1.5195, 3.4177], [6.065608, 1.5195, 8.101795], [9.495867, 1.5195, 12.78589], [4.934863, 0.0, 3.772701], [8.365122, 0.0, 8.456796], [11.795381, 0.0, 13.140891], [12.441954, 1.5195, 3.52826], [15.872213, 1.5195, 8.212355], [4.565729, 1.5195, 12.89645], [15.058174, 0.0, 3.581418], [3.75169, 0.0, 8.265513], [7.181949, 0.0, 12.949608], [7.247382, 1.5195, 3.640297], [10.677641, 1.5195, 8.324392], [14.1079, 1.5195, 13.008487], [10.876713, 0.0, 27.671304], [8.40391, 0.0, 4.660533], [11.834169, 0.0, 9.344628], [18.473391, 1.5195, 27.66108], [1.263845, 1.5195, 4.650309], [4.694104, 1.5195, 9.334404], [13.193351, 0.0, 4.707657], [16.62361, 0.0, 9.391752], [5.317126, 0.0, 14.075847], [5.596673, 1.5195, 4.717881], [9.026932, 1.5195, 9.401976], [12.457191, 1.5195, 14.086071], [14.787523, 0.0, 1.78316], [3.481039, 0.0, 6.467255], [6.911298, 0.0, 11.15135], [7.28873, 1.5195, 1.870573], [10.718989, 1.5195, 6.554668], [14.149248, 1.5195, 11.238763], [3.379479, 0.0, 2.900934], [6.809738, 0.0, 7.585029], [10.239997, 0.0, 12.269124], [10.878273, 1.5195, 2.813522], [14.308532, 1.5195, 7.497617], [3.002048, 1.5195, 12.181712], [13.61624, 0.0, 15.021124], [17.065916, 0.0, 19.568651], [5.778849, 0.0, 24.116178], [6.247869, 1.5195, 15.021124], [9.697545, 1.5195, 19.568651], [13.147221, 1.5195, 24.116178], [8.612463, 0.0, 14.998938], [12.062139, 0.0, 19.546465], [15.511815, 0.0, 24.093992], [15.980834, 1.5195, 14.998938], [4.693767, 1.5195, 19.546465], [8.143443, 1.5195, 24.093992], [3.824546, 0.0, 15.214949], [7.274222, 0.0, 19.762476], [10.723898, 0.0, 24.310003], [11.192918, 1.5195, 15.214949], [14.642594, 1.5195, 19.762476], [18.09227, 1.5195, 24.310003], [5.469941, 0.0, 17.437147], [8.919617, 0.0, 21.984674], [12.369293, 0.0, 26.532201], [12.838312, 1.5195, 17.437147], [16.287988, 1.5195, 21.984674], [19.737664, 1.5195, 26.532201], [15.418767, 0.0, 17.653159], [18.868443, 0.0, 22.200686], [7.581376, 0.0, 26.748213], [8.050396, 1.5195, 17.653159], [11.500072, 1.5195, 22.200686], [14.949748, 1.5195, 26.748213], [10.41499, 0.0, 17.630972], [13.864666, 0.0, 22.178499], [17.314342, 0.0, 26.726026], [17.783361, 1.5195, 17.630972], [6.496294, 1.5195, 22.178499], [9.94597, 1.5195, 26.726026], [15.29923, 0.0, 14.068577], [4.012163, 0.0, 18.616104], [7.461839, 0.0, 23.163631], [7.930859, 1.5195, 14.068577], [11.380535, 1.5195, 18.616104], [14.830211, 1.5195, 23.163631], [8.732, 0.0, 18.58352], [12.181676, 0.0, 23.131047], [15.631352, 0.0, 27.678574], [16.100371, 1.5195, 18.58352], [19.550047, 1.5195, 23.131047], [8.26298, 1.5195, 27.678574], [10.291245, 0.0, 15.76038], [13.740921, 0.0, 20.307907], [17.190597, 0.0, 24.855434], [17.659616, 1.5195, 15.76038], [6.372549, 1.5195, 20.307907], [9.822225, 1.5195, 24.855434], [13.739985, 0.0, 16.891716], [17.189661, 0.0, 21.439243], [5.902594, 0.0, 25.98677], [6.371614, 1.5195, 16.891716], [9.82129, 1.5195, 21.439243], [13.270966, 1.5195, 25.98677]]}, "structure_after_relaxing_A": {"symbols": ["O", "O", "O", "O", "O", "O", "O", "O", "O", "O", "O", "O", "O", "O", "O", "O", "O", "O", "O", "O", "O", "O", "O", "O", "O", "O", "O", "O", "O", "O", "O", "O", "O", "O", "O", "O", "In", "In", "In", "Al", "Al", "Al", "In", "In", "In", "Al", "Al", "Al", "Al", "Al", "Al", "Al", "Al", "Al", "Al", "Al", "Al", "Al", "Al", "Al", "O", "O", "O", "O", "O", "O", "O", "O", "O", "O", "O", "O", "O", "O", "O", "O", "O", "O", "O", "O", "O", "O", "O", "O", "O", "O", "O", "O", "O", "O", "O", "O", "O", "O", "O", "O", "Al", "Al", "Al", "Al", "Al", "Al", "Al", "Al", "Al", "Al", "Al", "Al", "Ga", "Ga", "Ga", "Ga", "Ga", "Ga", "Ga", "Ga", "Ga", "Ga", "Ga", "Ga"], "cell": [[14.736743, 0.0, 0.0], [0.0, 3.039, 0.0], [5.903062, 0.0, 27.694866]], "positions": [[3.143203, 0.0, 1.150416], [6.539087, 0.0, 5.786772], [9.966326, 0.0, 10.464494], [10.748594, 1.5195, 1.043447], [14.34988, 1.5195, 5.727893], [2.988401, 1.5195, 10.469818], [13.154248, -0.0, 1.002802], [1.925655, 0.0, 5.595489], [5.341937, -0.0, 10.266584], [5.858849, 1.5195, 1.176962], [9.155307, 1.5195, 5.83993], [12.58662, 1.5195, 10.544789], [8.304875, 0.0, 1.302781], [11.50859, 0.0, 6.077166], [14.918021, 0.0, 10.705609], [0.773481, 1.5195, 1.268371], [4.22517, 1.5195, 5.95049], [7.65167, 1.5195, 10.621712], [10.109499, -0.0, 3.346676], [13.51893, 0.0, 7.975119], [16.722645, -0.0, 12.749503], [2.639108, 1.5195, 3.430573], [6.065608, 1.5195, 8.101795], [9.517296, 1.5195, 12.783914], [4.94884, 0.0, 3.7857], [8.365122, 0.0, 8.456796], [11.873273, 0.0, 13.049483], [12.440901, 1.5195, 3.507495], [15.872213, 1.5195, 8.212355], [4.431928, 1.5195, 12.875323], [15.061194, -0.0, 3.587791], [3.75169, 0.0, 8.265513], [7.147574, -0.0, 12.901869], [7.302376, 1.5195, 3.582467], [10.677641, 1.5195, 8.324392], [14.278926, 1.5195, 13.008838], [10.930227, 0.0, 27.736777], [8.40391, 0.0, 4.660533], [11.846911, 0.0, 9.349112], [18.346953, 1.5195, 27.782306], [1.263845, 1.5195, 4.650309], [4.678096, 1.5195, 9.34178], [13.180609, -0.0, 4.703172], [16.62361, 0.0, 9.391752], [5.263612, -0.0, 14.010374], [5.612681, 1.5195, 4.710504], [9.026932, 1.5195, 9.401976], [12.583629, 1.5195, 13.964845], [14.75798, -0.0, 1.803467], [3.481039, 0.0, 6.467255], [6.900792, 0.0, 11.10784], [7.472359, 1.5195, 1.794941], [10.718989, 1.5195, 6.554668], [14.17553, 1.5195, 11.23154], [3.389985, -0.0, 2.944444], [6.809738, 0.0, 7.585029], [10.26954, 0.0, 12.248818], [10.85199, 1.5195, 2.820744], [14.308532, 1.5195, 7.497617], [2.818418, 1.5195, 12.257344], [13.572431, -0.0, 14.962881], [17.065916, 0.0, 19.568651], [5.771358, -0.0, 24.116939], [6.437197, 1.5195, 15.039994], [9.697545, 1.5195, 19.568651], [13.166578, 1.5195, 24.075496], [8.71284, 0.0, 14.895755], [12.062139, 0.0, 19.546465], [15.507742, -0.0, 24.126203], [15.884694, 1.5195, 14.916245], [4.693767, 1.5195, 19.546465], [8.121993, 1.5195, 24.083742], [3.602318, -0.0, 15.309241], [7.274222, 0.0, 19.762476], [10.724202, -0.0, 24.34055], [11.225375, 1.5195, 15.228102], [14.642594, 1.5195, 19.762476], [18.076749, 1.5195, 24.311638], [5.469637, 0.0, 17.406601], [8.919617, 0.0, 21.984674], [12.591521, 0.0, 26.43791], [12.853833, 1.5195, 17.435512], [16.287988, 1.5195, 21.984674], [19.705207, 1.5195, 26.519049], [15.42284, 0.0, 17.620947], [18.868443, 0.0, 22.200686], [7.480999, -0.0, 26.851396], [8.071846, 1.5195, 17.663408], [11.500072, 1.5195, 22.200686], [15.045888, 1.5195, 26.830905], [10.422481, 0.0, 17.630212], [13.864666, 0.0, 22.178499], [17.358151, 0.0, 26.784269], [17.764004, 1.5195, 17.671655], [6.496294, 1.5195, 22.178499], [9.756642, 1.5195, 26.707157], [15.231647, -0.0, 13.984403], [4.012163, 0.0, 18.616104], [7.446405, -0.0, 23.158228], [8.069078, 1.5195, 13.950555], [11.380535, 1.5195, 18.616104], [14.837473, 1.5195, 23.149927], [8.747435, 0.0, 18.588923], [12.181676, 0.0, 23.131047], [15.698935, 0.0, 27.762748], [16.09311, 1.5195, 18.597223], [19.550047, 1.5195, 23.131047], [8.124761, 1.5195, 27.796595], [10.330597, 0.0, 15.74942], [13.740921, 0.0, 20.307907], [17.198738, -0.0, 24.910923], [17.470373, 1.5195, 15.83049], [6.372549, 1.5195, 20.307907], [9.788341, 1.5195, 24.842925], [13.731844, 0.0, 16.836227], [17.189661, 0.0, 21.439243], [5.863242, -0.0, 25.997731], [6.405498, 1.5195, 16.904225], [9.82129, 1.5195, 21.439243], [13.460209, 1.5195, 25.91666]]}}, "run_times": ["r²SCAN relaxation of a strained layer in the DFT code (20 atoms): 45 s on 16 vCPUs (AMD EPYC).", "r²SCAN bands and permittivity of a strained layer in the DFT code (20 atoms): 75 s on 16 vCPUs (AMD EPYC).", "r²SCAN, HSE06, dielectric-dependent hybrid and spin–orbit levels of a strained layer in the DFT code (20 atoms): 57 s on 16 vCPUs (AMD EPYC).", "r²SCAN relaxation of a strained layer in the DFT code (20 atoms): 27 s on 16 vCPUs (AMD EPYC).", "r²SCAN bands and permittivity of a strained layer in the DFT code (20 atoms): 119 s on 16 vCPUs (AMD EPYC).", "r²SCAN, HSE06, dielectric-dependent hybrid and spin–orbit levels of a strained layer in the DFT code (20 atoms): 31 s on 16 vCPUs (AMD EPYC).", "r²SCAN relaxation of the superlattice (120 atoms): 80 s on 16 vCPUs (Intel Xeon)."]}